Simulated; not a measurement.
{"formula": "Pa2F9", "space_group": "I-43m", "property": "band gap", "method": {"name": "HSE06, without phonons or spin–orbit coupling", "program": "dft", "known_error": "In our tests HSE06 left no gap in two magnets that are measured to have one of about 1 eV or more."}, "notes": ["The calculation keeps the crystal's symmetry, so it could miss a gap that needs orbitals or charges to order, or atoms to pair.", "The remaining notes are on the crystal's structure and ground state.", "Few compounds of Pa have been made, so a missing competing phase is likelier than usual.", "A partly filled 5f shell has several states in r²SCAN, and a calculation can end in one that is up to 0.1 eV per atom above the lowest, with another gap and another ranking of the magnetic orders.", "r²SCAN can give a metal moments that are too large, or that the real one lacks, and can choose the wrong order."], "caution": "The crystal's structure or ground state is in some doubt; see the notes after the results.", "structure": {"cell": {"a": 8.516}, "sites": [["Pa", "8c", 0.1877, 0.1877, 0.1877], ["F", "12e", 0.2266, 0, 0], ["F", "24g", 0.2076, 0.2076, 0.4436]], "relaxed_in": "r²SCAN", "starting_structure": "a guess, made by putting other elements into another crystal's structure, and relaxing or resizing it with learned potentials"}, "values": {"band_gap_eV": 0.0, "sizes_of_the_largest_moments_within_atomic_spheres_μB": {"Pa": 0.41}}, "ground_state": {"method": "r²SCAN", "program": "dft", "energy_above_hull_meV_per_atom": 0, "band_gap_eV": 0.0, "band_gap_with_spin_orbit_eV": 0.0, "magnetic_order": "antiferromagnetic"}, "notes_on_the_results": {"notes": ["The bands touch, cross or nearly do, so any gap is under 0.05 eV.", "The band edges aren't followed once the gap has closed, so how far the bands overlap or have crossed is unknown.", "The remaining notes are on the crystal's structure and ground state.", "The ground state's moments on protactinium are the spins alone, without the orbital moments that spin–orbit coupling brings. The real moments on protactinium, and their order, may be quite different, or they may vanish.", "The ground state's Fermi level lies about 0.2 eV above a gap of about 4.4 eV, with 4 electrons between them for every 44 atoms. r²SCAN puts the filled 5f levels of protactinium too high and the empty ones too low, which can close a gap. Such salts are usually insulators, so the real crystal may well have a gap."]}, "run_times": {"this_property": ["HSE06 single point with band energies, 2 runs (44 atoms, 3×3×3 k-mesh, bands at 8 k-points, spin-polarised): 1.9 to 2.3 h each on 32 vCPUs (Intel Xeon).", "PBEsol+U single point, 3 runs (44 atoms, 4 k-points, spin-polarised): 65 s to 3.2 min each on 4 vCPUs (Intel Xeon), summing to 5.5 min.", "PBEsol+U single point (44 atoms, 4 k-points, spin-polarised): 3.0 min on 16 vCPUs (Intel Xeon).", "PBEsol+U search for the lowest filling of the orbitals (44 atoms, 4 k-points, spin-polarised, light settings): 19 min on 16 vCPUs (Intel Xeon).", "Together these used 138 vCPU-hours."]}}